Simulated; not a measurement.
{"formula": "TlIBr", "space_group": "I4/mmm", "property": "effective masses", "method": {"name": "r²SCAN+rVV10 without spin–orbit coupling or phonons, as the bare bands' conductivity masses, averaged over each edge's carriers at 300 K", "program": "The DFT code and BoltzTraP2 26.3.1", "known_error": "Without spin–orbit coupling, masses in compounds of Tl, Pb, Bi, Po or At can be far off, and in our tests on two lead chalcogenides were about four times the measured ones or more."}, "notes": ["A carrier's mass is the harmonic mean over directions.", "The distance to the next band is the least at one k-point, among the states within 0.1 eV of the edge.", "Spin–orbit coupling on its heavy atoms can change the masses markedly.", "Coordinates of k are in the reciprocal axes of the conventional cell.", "The remaining notes are on the crystal's structure and ground state.", "The gap of a halide in r²SCAN+rVV10 is typically 25 to 35% too narrow, by our tests.", "With spin–orbit coupling a gap in r²SCAN+rVV10 is usually too narrow, so it needn't be nearer the real one than the gap without."], "values": {"electron_mass_mₑ": 0.77, "electron_masses_by_direction_mₑ": {"in the ab plane": 1.9, "along c": 0.35}, "electron_density_of_states_mass_mₑ": 0.97, "effective_density_of_conduction_states_at_300_K_per_cm3": 2.4e+19, "conduction_bottom_at": "Γ", "distance_to_the_next_conduction_band_eV": 2.05, "hole_mass_mₑ": 2.3, "hole_masses_by_direction_mₑ": {"in the ab plane": 1.6, "along c": 15}, "hole_density_of_states_mass_mₑ": 8.1, "effective_density_of_valence_states_at_300_K_per_cm3": 5.8e+20, "valence_top_at": "zone-boundary point k = (0.5, 0, 0.5)", "distance_to_the_next_valence_band_eV": 0.0}, "structure": {"cell": {"a": 4.482, "c": 22.826}, "sites": [["Tl", "4e", 0, 0, 0.1593], ["I", "4e", 0, 0, 0.4392], ["Br", "4e", 0, 0, 0.3014]], "relaxed_in": "r²SCAN+rVV10", "starting_structure": "a calculated one, made by putting other elements into a structure from the Materials Project or the Crystallography Open Database and relaxing it with the learned potential PET-OMat"}, "ground_state": {"method": "r²SCAN+rVV10", "program": "dft", "energy_above_hull_meV_per_atom": 13, "magnetic_order": "none"}, "run_times": {"this_property": ["r²SCAN+rVV10 single point with band energies, 3 runs (6 atoms, 49 k-points): from 6 s (bands at 1 k-point) to 11 s (bands at 95 k-points) on 4 vCPUs (Intel Xeon), summing to 25 s.", "r²SCAN+rVV10 single point with band energies, 4 runs (6 atoms, 49 k-points): from 6 s (bands at 159 k-points) to 12 s (bands at 320 k-points) on 16 vCPUs, summing to 35 s.", "BoltzTraP2, band interpolation and Boltzmann transport (6 atoms, 4 bands, 496 irreducible k-points): 12 s on 4 vCPUs (Intel Xeon).", "Together these used 12 vCPU-minutes."]}}